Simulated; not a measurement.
{"formula": "SbSeI", "space_group": "P2_1/m", "property": "band gap", "method": {"name": "HSE06, without phonons or spin–orbit coupling, but for the values that name the coupling", "program": "dft", "known_error": "In our tests on 150 semiconductors to which it gave 1 to 4 eV, HSE06 missed the measured gap by 0.3 eV on average, and was up to about 1 eV too narrow in ionic ones."}, "notes": ["HSE06's band edges were sought on its k-mesh, at points where the ground state's bands lie at or near their edges, and where its own levels pointed to a narrower gap. So a place that symmetry doesn't fix is usually taken from those bands, and is only rough.", "The change that spin–orbit coupling makes to the gap is from HSE06 made self-consistent with it.", "In our tests on 16 gaps under 4 eV, HSE06 with the coupling was 0.2 eV narrower than measured on average, and it can be 1 eV narrower in an ionic crystal.", "Coordinates of k are in the reciprocal axes of the conventional cell."], "caution": "The crystal's structure or ground state is in some doubt; see the notes after the results.", "structure": {"cell": {"a": 7.338, "b": 4.136, "c": 6.826, "beta": 92.27}, "sites": [["Sb", "2e", 0.2208, 0.25, 0.007], ["Se", "2e", 0.9232, 0.25, 0.7687], ["I", "2e", 0.6137, 0.25, 0.287]], "relaxed_in": "r²SCAN+rVV10", "starting_structure": "a calculated one from the Open Quantum Materials Database"}, "values": {"band_gap_eV": 1.45, "gap_type": "indirect", "valence_top_at": "near k = (0.46, 0.13, 0)", "conduction_bottom_at": "zone-boundary point k = (0, 0, 0.5)", "least_direct_gap_eV": 1.75, "least_direct_gap_at": "zone-boundary point k = (0, 0, 0.5)", "band_gap_with_spin_orbit_eV": 1.27, "least_direct_gap_with_spin_orbit_eV": 1.5}, "measured": ["Measured on SbSeI (Pnma): band gap 1.71 eV.", "Measured on SbSeI (Pnma): band gap 1.66 eV (indirect).", "Measured on SbSeI (Pnma): optical gap 1.63 eV (optical absorption)."], "ground_state": {"method": "r²SCAN+rVV10", "program": "dft", "energy_above_hull_meV_per_atom": 32, "band_gap_eV": 1.14, "band_gap_with_spin_orbit_eV": 0.98, "magnetic_order": "none"}, "notes_on_the_results": {"notes": ["The remaining notes are on the crystal's structure and ground state.", "The crystal lies 32 meV per atom above another structure of this formula, a measured one (COD 1008204) in space group Pnma, whose strongest bonds, judged by their lengths, form chains."]}, "run_times": {"this_property": ["HSE06 single point with band energies, 2 runs (6 atoms): 9 s (80 k-points, bands at 4 k-points) and 11 s (24 k-points, bands at 3 k-points) on 16 vCPUs.", "HSE06+SOC single point with band energies (6 atoms, 24 k-points, bands at 3 k-points): 2.2 min on 16 vCPUs (Intel Xeon).", "Together these used 41 vCPU-minutes."]}}